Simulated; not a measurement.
{"fragment": "SiH2OCH(CH3)2", "formula": "SiC3H9O", "face": "C54-TiSi₂(111)", "about": "Part of a network of reactions for the thermal atomic layer deposition of TiSi2 on itself. The slab was cut from the crystal at rev-vdW-DF2's lattice (a = 4.805, b = 8.267, c = 8.541 Å), and is 6.9 Å thick, with its lowest 42% of atoms held and Si outermost. In rev-vdW-DF2 it had the lowest surface energy of 26 endings of 9 low-index faces that aren't polar, each in its smallest cell, at chemical potentials midway between those of the film's equilibria with its two neighbouring solids. In rev-vdW-DF2's tests of this slab with Cl, CO and an adatom, a finer k-mesh than the energies' moved an energy of adsorption by up to 0.01 eV (1.1%), a wider cell (where the site was the same) by 0.006 eV (0.5%), and more held layers by 0.04 eV (3.5%), where the percentages are of those energies' mean size. The film is taken to be this form of the crystal, though it may grow in another, or be amorphous.", "method": "Plane-wave PAW DFT. rev-vdW-DF2 made the structures and vibrations, from starts that learned potentials proposed, and r²SCAN+rVV10, optB88-vdW and RPBE are single points on those structures. optB88-vdW is close kin to rev-vdW-DF2, so their agreement shows little, and RPBE has no dispersion, so it binds large fragments too weakly. A star marks what is adsorbed. Each fragment is alone in its cell on a clean face, where a film that grows is crowded and rough. Energies are electronic, with no zero-point energy unless they say so. The slab is Ti24Si48, with its lowest 30 atoms held, in a cell of 1.36 nm² by 25 Å, with a dipole correction. Its k-mesh is 2×2 shifted for structures and 3×3 for energies, which are extrapolated from a Gaussian smearing of 0.2 eV. Each energy had a search for lower electronic states. rev-vdW-DF2's also tested for a magnet, and the other methods have spin only where it found one. Free molecules and solids were relaxed in rev-vdW-DF2 too, in cells and meshes of their own, and each method has one cutoff for them and the slab. Atoms count as bonded within 1.22 times the sum of their covalent radii plus 0.1 Å, and hollows of different stacking aren't told apart. Wavenumbers are with the slab held still, so by the reduced mass the stretch of a bond to one of its atoms is too low, by up to about half where that atom is much the lighter.", "search": "The learned potential PET-MAD relaxed 112 starts, which were made by docking it at random sites. It then tried 96 changes to the lowest. Another learned potential relaxed 144 more starts. DFT relaxed 5 of the proposed structures.", "known_errors": ["Against 9 binding energies of H, O and small molecules on Ru, Rh and Ir, derived from measurements, the mean absolute error was 0.33 eV (29% of the mean size) in rev-vdW-DF2, 0.49 (43%) in r²SCAN+rVV10, 0.33 (29%) in optB88-vdW and 0.29 (25%) in RPBE. In rev-vdW-DF2, all of them were too strong. RPBE's error is mostly that of NH₃ and two alkanes, which it binds too weakly or not at all. In rev-vdW-DF2, 7 differences between them of over 0.2 eV (0.61 on average) were 25% off, and 100% had the right sign. So rev-vdW-DF2 missed our pass mark (0.2 eV and 25%, with differences under 50% off and 85% right in sign). Trends between faces are barely tested. No measured case had a halogen, a precursor or a large ligand, or was on Mo or a compound.", "A random 75 early fragments were searched again, about three times as hard and from another seed. In rev-vdW-DF2 that found a state over 0.1 eV lower (3% of a mean formation energy) in 6 of them, by at most 0.8 eV. The larger ones among them had had about 50 to 65 starts on PET-MAD, where later ones have 112."], "first_starts_that_became_something_else_on_PET-MAD": {"CH3CH(CH3)O* + SiH2*": 1, "SiHOCH(CH3)2* + H*": 1}, "formation_energy_eV": {"reaction": "3 CH4(g) + H2O(g) + SiH4(g) → SiH2OCH(CH3)2* + 4.5 H2(g)", "rev-vdW-DF2": 0.47, "r²SCAN+rVV10": 0.71, "optB88-vdW": 0.41, "RPBE": 2.01, "range": "1.60 eV, 178% of their mean size (0.30 eV without RPBE)", "signs": "agree"}, "in_rev-vdW-DF2": {"bonded": "O to 1 Si; Si to 1 Si and 1 Ti", "bonds_to_the_slab_Å": {"O11–Si(s)": [1.86], "Si12–Ti(s)": [2.57], "Si12–Si(s)": [2.78]}, "own_bonds_Å": {"C1–C5": 1.52, "C5–C7": 1.52, "C5–O11": 1.48, "O11–Si12": 1.81, "Si12–H13": 1.51, "Si12–H14": 1.51}, "bader_charge_e": -0.52, "bader_charges_e": {"C1": 0.02, "C5": 0.41, "C7": 0.02, "O11": -1.42, "Si12": 1.68}, "work_function_eV": {"clean": 4.68, "with_it": 4.1}, "d_band_centre_of_the_bonded_atoms_when_clean_eV": 1.13, "largest_move_of_a_slab_atom_Å": 0.27, "poses_and_their_eV_above_it_on_the_structures_mesh": [["O to 1 Si; Si to 1 Si and 1 Ti", 0.0], ["O to 1 Si; Si to 1 Si and 1 Ti", 0.03], ["Si to 1 Si and 1 Ti; H to 1 Ti", 0.25], ["Si to 1 Si and 1 Ti; H to 1 Ti", 0.26]], "structure_Å": "C1 0.00 0.00 3.13; H2 0.31 0.39 4.11; H3 0.54 -0.94 2.93; H4 0.29 0.74 2.36; C5 -1.50 -0.23 3.12; H6 -1.78 -0.99 3.87; C7 -2.32 1.03 3.31; H8 -2.11 1.46 4.30; H9 -3.40 0.81 3.25; H10 -2.07 1.78 2.55; O11 -1.86 -0.86 1.82; Si12 -3.05 -2.20 1.57; H13 -2.42 -3.30 2.38; H14 -4.16 -1.68 2.45; Si(s) -1.96 -0.09 0.14; Ti(s) -3.31 -2.08 -0.99"}, "run_times": ["a search for a fragment's poses with the learned potential PET-MAD (86 atoms): 547 s on 16 vCPUs (AMD EPYC).", "relaxations with a learned potential, and not DFT (86 atoms): 24 s on one shared H100.", "rev-vdW-DF2 relaxation of a slab, 6 runs (72 to 86 atoms): 25 to 520 s each on 16 vCPUs (AMD EPYC, Intel Xeon).", "rev-vdW-DF2 single point on a slab, with a search for lower electronic states, 3 runs (72 to 86 atoms): 14 to 479 s each on 16 vCPUs (AMD EPYC, Intel Xeon).", "r²SCAN+rVV10 single point on a slab, with a search for lower electronic states, 2 runs (72 to 86 atoms): 85 to 127 s each on 16 vCPUs (AMD EPYC).", "optB88-vdW single point on a slab, with a search for lower electronic states, 2 runs (72 to 86 atoms): 27 to 38 s each on 16 vCPUs (AMD EPYC).", "RPBE single point on a slab, with a search for lower electronic states, 2 runs (72 to 86 atoms): 19 to 133 s each on 16 vCPUs (AMD EPYC, Intel Xeon).", "rev-vdW-DF2 force constants of an adsorbate by finite differences in the DFT code, 3 runs (86 atoms): 390 to 2,007 s each on 16 vCPUs (AMD EPYC, Intel Xeon)."]}